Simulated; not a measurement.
{"series": "on α-cristobalite SiO₂(101) with 4.9 single silanols per nm²: first AlMe₃ monomer binds at O–H and loses Me as CH₄; then H₂O replaces the grafted group's Me with OH, releasing CH₄ (twice); and in this step HfL₄ binds at the grafted group's O–H and loses L as HL", "what_changes": "the ligand L", "about": "These values are gathered from the members' own records, and the series may have further members that aren't given here. A pair of members is compared in the methods that have both. The methods disagree on it if two put it in opposite orders, each by more than any stated margin, and it's otherwise too close to tell if one is within that margin. Signs are counted likewise. A percentage is null where the mean size is within the margin. Agreement between methods doesn't show that they're right.", "quantities": [{"quantity": "the barrier from the lowest earlier minimum on the surface to the saddle, in eV", "methods_and_checks": ["Plane-wave PAW DFT on slabs in the DFT code, with no zero-point terms. A learned potential proposed the structures, r²SCAN+rVV10 converged them, and any other method is a single point on those. This sort of step missed our check against measurements. Against 4 measured apparent activation energies, of silanes with silica's OH and of water with Al–CH₃, with zero-point terms added, r²SCAN+rVV10 was off by 0.27 eV on average (31% of their mean size), and too low in 2. On the same structures the error was 0.26 eV (30%) in HSE06-D3(BJ), 0.28 eV (33%) in rev-vdW-DF2, 0.48 eV (56%) in RPBE. Of 5 differences over 0.3 eV between those cases, r²SCAN+rVV10 had the right sign in 3, and was off by 0.45 eV (55%) on average. One reference was measured in supercritical CO₂, and one is our slope through two measured rates. No barrier of a metal precursor, or on a nitride, was checked. As a rough test of energies, one molecule's ligand exchanges in r²SCAN+rVV10 released this share of a whole cycle's measured heat, which includes the film's condensation: 72% for Al₂O₃. RPBE has no dispersion term, so can put a state that dispersion binds, as it does a large adsorbed molecule, far too high. The methods' agreement is therefore also counted without it."], "members": [{"member": "Cl", "note": "Its own record lists a doubt. It counts from a metastable form of the surface, which other members may not. Its largest rise ends at a product far above its lowest. In such a lowest product the bridging O usually keeps an H, and the graft can gain a further bond to the surface, which the value includes.", "r²SCAN+rVV10": 1.1, "HSE06-D3(BJ)": 1.12, "rev-vdW-DF2": 1.01, "RPBE": 0.93, "ωB97M-V": 1.06}, {"member": "NMe₂", "note": "Its own record lists a doubt. It counts from a metastable form of the surface, which other members may not. Its largest rise ends at a product far above its lowest. In such a lowest product the bridging O usually keeps an H, and the graft can gain a further bond to the surface, which the value includes.", "r²SCAN+rVV10": 0.65, "HSE06-D3(BJ)": 0.7, "rev-vdW-DF2": 0.62, "RPBE": 0.49, "ωB97M-V": 0.71}], "agreement": {"margin": 0.03, "all methods but RPBE": {"on_each_member's_sign": {"agree": 2, "disagree": 0}, "on_each_pair's_order": {"agree": 1, "disagree": 0}}, "all methods": {"on_each_member's_sign": {"agree": 2, "disagree": 0}, "on_each_pair's_order": {"agree": 1, "disagree": 0}}, "HSE06-D3(BJ) against r²SCAN+rVV10": {"on_each_member's_sign": {"agree": 2, "disagree": 0}, "on_each_pair's_order": {"agree": 1, "disagree": 0}, "mean_difference": 0.035, "mean_absolute_difference_as_percent_of_the_mean_size": 4.0, "mean_absolute_difference_in_changes_between_members_as_percent_of_their_mean_size": 6.7}, "rev-vdW-DF2 against r²SCAN+rVV10": {"on_each_member's_sign": {"agree": 2, "disagree": 0}, "on_each_pair's_order": {"agree": 1, "disagree": 0}, "mean_difference": -0.06, "mean_absolute_difference_as_percent_of_the_mean_size": 6.9, "mean_absolute_difference_in_changes_between_members_as_percent_of_their_mean_size": 13.3}, "ωB97M-V against r²SCAN+rVV10": {"on_each_member's_sign": {"agree": 2, "disagree": 0}, "on_each_pair's_order": {"agree": 1, "disagree": 0}, "mean_difference": 0.01, "mean_absolute_difference_as_percent_of_the_mean_size": 5.7, "mean_absolute_difference_in_changes_between_members_as_percent_of_their_mean_size": 22.2}, "RPBE against r²SCAN+rVV10": {"on_each_member's_sign": {"agree": 2, "disagree": 0}, "on_each_pair's_order": {"agree": 1, "disagree": 0}, "mean_difference": -0.165, "mean_absolute_difference_as_percent_of_the_mean_size": 18.9, "mean_absolute_difference_in_changes_between_members_as_percent_of_their_mean_size": 2.2}}}, {"quantity": "the largest rise on the whole way from the reactants to the products, any desorption included, in eV", "methods_and_checks": ["Plane-wave PAW DFT on slabs in the DFT code, with no zero-point terms. A learned potential proposed the structures, r²SCAN+rVV10 converged them, and any other method is a single point on those. This sort of step missed our check against measurements. Against 4 measured apparent activation energies, of silanes with silica's OH and of water with Al–CH₃, with zero-point terms added, r²SCAN+rVV10 was off by 0.27 eV on average (31% of their mean size), and too low in 2. On the same structures the error was 0.26 eV (30%) in HSE06-D3(BJ), 0.28 eV (33%) in rev-vdW-DF2, 0.48 eV (56%) in RPBE. Of 5 differences over 0.3 eV between those cases, r²SCAN+rVV10 had the right sign in 3, and was off by 0.45 eV (55%) on average. One reference was measured in supercritical CO₂, and one is our slope through two measured rates. No barrier of a metal precursor, or on a nitride, was checked. As a rough test of energies, one molecule's ligand exchanges in r²SCAN+rVV10 released this share of a whole cycle's measured heat, which includes the film's condensation: 72% for Al₂O₃. RPBE has no dispersion term, so can put a state that dispersion binds, as it does a large adsorbed molecule, far too high. The methods' agreement is therefore also counted without it."], "members": [{"member": "Cl", "note": "Its own record lists a doubt. It counts from a metastable form of the surface, which other members may not. Its largest rise ends at a product far above its lowest. In such a lowest product the bridging O usually keeps an H, and the graft can gain a further bond to the surface, which the value includes.", "r²SCAN+rVV10": 1.38, "HSE06-D3(BJ)": 1.36, "rev-vdW-DF2": 1.21, "RPBE": 0.93, "ωB97M-V": 1.34}, {"member": "NMe₂", "note": "Its own record lists a doubt. It counts from a metastable form of the surface, which other members may not. Its largest rise ends at a product far above its lowest. In such a lowest product the bridging O usually keeps an H, and the graft can gain a further bond to the surface, which the value includes.", "r²SCAN+rVV10": 1.62, "HSE06-D3(BJ)": 1.54, "rev-vdW-DF2": 1.49, "RPBE": 0.49, "ωB97M-V": 1.63}], "agreement": {"margin": 0.03, "all methods but RPBE": {"on_each_member's_sign": {"agree": 2, "disagree": 0}, "on_each_pair's_order": {"agree": 1, "disagree": 0}}, "all methods": {"on_each_member's_sign": {"agree": 2, "disagree": 0}, "on_each_pair's_order": {"agree": 0, "disagree": 1}}, "HSE06-D3(BJ) against r²SCAN+rVV10": {"on_each_member's_sign": {"agree": 2, "disagree": 0}, "on_each_pair's_order": {"agree": 1, "disagree": 0}, "mean_difference": -0.05, "mean_absolute_difference_as_percent_of_the_mean_size": 3.3, "mean_absolute_difference_in_changes_between_members_as_percent_of_their_mean_size": 25.0}, "rev-vdW-DF2 against r²SCAN+rVV10": {"on_each_member's_sign": {"agree": 2, "disagree": 0}, "on_each_pair's_order": {"agree": 1, "disagree": 0}, "mean_difference": -0.15, "mean_absolute_difference_as_percent_of_the_mean_size": 10.0, "mean_absolute_difference_in_changes_between_members_as_percent_of_their_mean_size": 16.7}, "ωB97M-V against r²SCAN+rVV10": {"on_each_member's_sign": {"agree": 2, "disagree": 0}, "on_each_pair's_order": {"agree": 1, "disagree": 0}, "mean_difference": -0.015, "mean_absolute_difference_as_percent_of_the_mean_size": 1.7, "mean_absolute_difference_in_changes_between_members_as_percent_of_their_mean_size": 20.8}, "RPBE against r²SCAN+rVV10": {"on_each_member's_sign": {"agree": 2, "disagree": 0}, "on_each_pair's_order": {"agree": 0, "disagree": 1}, "mean_difference": -0.79, "mean_absolute_difference_as_percent_of_the_mean_size": 52.7, "mean_absolute_difference_in_changes_between_members_as_percent_of_their_mean_size": 283.3}}}, {"quantity": "the saddle's energy from the gas, in eV", "methods_and_checks": ["Plane-wave PAW DFT on slabs in the DFT code, with no zero-point terms. A learned potential proposed the structures, r²SCAN+rVV10 converged them, and any other method is a single point on those. This sort of step missed our check against measurements. Against 4 measured apparent activation energies, of silanes with silica's OH and of water with Al–CH₃, with zero-point terms added, r²SCAN+rVV10 was off by 0.27 eV on average (31% of their mean size), and too low in 2. On the same structures the error was 0.26 eV (30%) in HSE06-D3(BJ), 0.28 eV (33%) in rev-vdW-DF2, 0.48 eV (56%) in RPBE. Of 5 differences over 0.3 eV between those cases, r²SCAN+rVV10 had the right sign in 3, and was off by 0.45 eV (55%) on average. One reference was measured in supercritical CO₂, and one is our slope through two measured rates. No barrier of a metal precursor, or on a nitride, was checked. As a rough test of energies, one molecule's ligand exchanges in r²SCAN+rVV10 released this share of a whole cycle's measured heat, which includes the film's condensation: 72% for Al₂O₃. RPBE has no dispersion term, so can put a state that dispersion binds, as it does a large adsorbed molecule, far too high. The methods' agreement is therefore also counted without it."], "members": [{"member": "Cl", "note": "Its own record lists a doubt. It counts from a metastable form of the surface, which other members may not. Its largest rise ends at a product far above its lowest. In such a lowest product the bridging O usually keeps an H, and the graft can gain a further bond to the surface, which the value includes.", "r²SCAN+rVV10": -0.7, "HSE06-D3(BJ)": -0.71, "rev-vdW-DF2": -0.5, "RPBE": 0.56, "ωB97M-V": -0.77}, {"member": "NMe₂", "note": "Its own record lists a doubt. It counts from a metastable form of the surface, which other members may not. Its largest rise ends at a product far above its lowest. In such a lowest product the bridging O usually keeps an H, and the graft can gain a further bond to the surface, which the value includes.", "r²SCAN+rVV10": -1.49, "HSE06-D3(BJ)": -1.44, "rev-vdW-DF2": -1.28, "RPBE": 0.01, "ωB97M-V": -1.44}], "agreement": {"margin": 0.03, "all methods but RPBE": {"on_each_member's_sign": {"agree": 2, "disagree": 0}, "on_each_pair's_order": {"agree": 1, "disagree": 0}}, "all methods": {"on_each_member's_sign": {"agree": 0, "disagree": 1, "too_close_to_tell": 1}, "on_each_pair's_order": {"agree": 1, "disagree": 0}}, "HSE06-D3(BJ) against r²SCAN+rVV10": {"on_each_member's_sign": {"agree": 2, "disagree": 0}, "on_each_pair's_order": {"agree": 1, "disagree": 0}, "mean_difference": 0.02, "mean_absolute_difference_as_percent_of_the_mean_size": 2.7, "mean_absolute_difference_in_changes_between_members_as_percent_of_their_mean_size": 7.6}, "rev-vdW-DF2 against r²SCAN+rVV10": {"on_each_member's_sign": {"agree": 2, "disagree": 0}, "on_each_pair's_order": {"agree": 1, "disagree": 0}, "mean_difference": 0.205, "mean_absolute_difference_as_percent_of_the_mean_size": 18.7, "mean_absolute_difference_in_changes_between_members_as_percent_of_their_mean_size": 1.3}, "ωB97M-V against r²SCAN+rVV10": {"on_each_member's_sign": {"agree": 2, "disagree": 0}, "on_each_pair's_order": {"agree": 1, "disagree": 0}, "mean_difference": -0.01, "mean_absolute_difference_as_percent_of_the_mean_size": 5.5, "mean_absolute_difference_in_changes_between_members_as_percent_of_their_mean_size": 15.2}, "RPBE against r²SCAN+rVV10": {"on_each_member's_sign": {"agree": 0, "disagree": 1, "too_close_to_tell": 1}, "on_each_pair's_order": {"agree": 1, "disagree": 0}, "mean_difference": 1.38, "mean_absolute_difference_as_percent_of_the_mean_size": 126.0, "mean_absolute_difference_in_changes_between_members_as_percent_of_their_mean_size": 30.4}}}, {"quantity": "the adsorption energy, in eV", "methods_and_checks": ["Plane-wave PAW DFT on slabs in the DFT code, with no zero-point terms. A learned potential proposed the structures, r²SCAN+rVV10 converged them, and any other method is a single point on those. This sort of step missed our check against measurements. Against 4 measured apparent activation energies, of silanes with silica's OH and of water with Al–CH₃, with zero-point terms added, r²SCAN+rVV10 was off by 0.27 eV on average (31% of their mean size), and too low in 2. On the same structures the error was 0.26 eV (30%) in HSE06-D3(BJ), 0.28 eV (33%) in rev-vdW-DF2, 0.48 eV (56%) in RPBE. Of 5 differences over 0.3 eV between those cases, r²SCAN+rVV10 had the right sign in 3, and was off by 0.45 eV (55%) on average. One reference was measured in supercritical CO₂, and one is our slope through two measured rates. No barrier of a metal precursor, or on a nitride, was checked. As a rough test of energies, one molecule's ligand exchanges in r²SCAN+rVV10 released this share of a whole cycle's measured heat, which includes the film's condensation: 72% for Al₂O₃. RPBE has no dispersion term, so can put a state that dispersion binds, as it does a large adsorbed molecule, far too high. The methods' agreement is therefore also counted without it."], "members": [{"member": "Cl", "note": "Its own record lists a doubt. It counts from a metastable form of the surface, which other members may not. Its largest rise ends at a product far above its lowest. In such a lowest product the bridging O usually keeps an H, and the graft can gain a further bond to the surface, which the value includes.", "r²SCAN+rVV10": -1.8, "HSE06-D3(BJ)": -1.83, "rev-vdW-DF2": -1.51, "RPBE": -0.36, "ωB97M-V": -1.83}, {"member": "NMe₂", "note": "Its own record lists a doubt. It counts from a metastable form of the surface, which other members may not. In its adsorbed state a bond of the surface's own has already changed. Its largest rise ends at a product far above its lowest. In such a lowest product the bridging O usually keeps an H, and the graft can gain a further bond to the surface, which the value includes.", "r²SCAN+rVV10": -2.14, "HSE06-D3(BJ)": -2.13, "rev-vdW-DF2": -1.9, "RPBE": -0.47, "ωB97M-V": -2.15}], "agreement": {"margin": 0.03, "all methods but RPBE": {"on_each_member's_sign": {"agree": 2, "disagree": 0}, "on_each_pair's_order": {"agree": 1, "disagree": 0}}, "all methods": {"on_each_member's_sign": {"agree": 2, "disagree": 0}, "on_each_pair's_order": {"agree": 1, "disagree": 0}}, "HSE06-D3(BJ) against r²SCAN+rVV10": {"on_each_member's_sign": {"agree": 2, "disagree": 0}, "on_each_pair's_order": {"agree": 1, "disagree": 0}, "mean_difference": -0.01, "mean_absolute_difference_as_percent_of_the_mean_size": 1.0, "mean_absolute_difference_in_changes_between_members_as_percent_of_their_mean_size": 11.8}, "rev-vdW-DF2 against r²SCAN+rVV10": {"on_each_member's_sign": {"agree": 2, "disagree": 0}, "on_each_pair's_order": {"agree": 1, "disagree": 0}, "mean_difference": 0.265, "mean_absolute_difference_as_percent_of_the_mean_size": 13.5, "mean_absolute_difference_in_changes_between_members_as_percent_of_their_mean_size": 14.7}, "ωB97M-V against r²SCAN+rVV10": {"on_each_member's_sign": {"agree": 2, "disagree": 0}, "on_each_pair's_order": {"agree": 1, "disagree": 0}, "mean_difference": -0.02, "mean_absolute_difference_as_percent_of_the_mean_size": 1.0, "mean_absolute_difference_in_changes_between_members_as_percent_of_their_mean_size": 5.9}, "RPBE against r²SCAN+rVV10": {"on_each_member's_sign": {"agree": 2, "disagree": 0}, "on_each_pair's_order": {"agree": 1, "disagree": 0}, "mean_difference": 1.56, "mean_absolute_difference_as_percent_of_the_mean_size": 78.9, "mean_absolute_difference_in_changes_between_members_as_percent_of_their_mean_size": 67.6}}}, {"quantity": "the reaction energy, in eV", "methods_and_checks": ["Plane-wave PAW DFT on slabs in the DFT code, with no zero-point terms. A learned potential proposed the structures, r²SCAN+rVV10 converged them, and any other method is a single point on those. This sort of step missed our check against measurements. Against 4 measured apparent activation energies, of silanes with silica's OH and of water with Al–CH₃, with zero-point terms added, r²SCAN+rVV10 was off by 0.27 eV on average (31% of their mean size), and too low in 2. On the same structures the error was 0.26 eV (30%) in HSE06-D3(BJ), 0.28 eV (33%) in rev-vdW-DF2, 0.48 eV (56%) in RPBE. Of 5 differences over 0.3 eV between those cases, r²SCAN+rVV10 had the right sign in 3, and was off by 0.45 eV (55%) on average. One reference was measured in supercritical CO₂, and one is our slope through two measured rates. No barrier of a metal precursor, or on a nitride, was checked. As a rough test of energies, one molecule's ligand exchanges in r²SCAN+rVV10 released this share of a whole cycle's measured heat, which includes the film's condensation: 72% for Al₂O₃. RPBE has no dispersion term, so can put a state that dispersion binds, as it does a large adsorbed molecule, far too high. The methods' agreement is therefore also counted without it."], "members": [{"member": "Cl", "note": "Its own record lists a doubt. It counts from a metastable form of the surface, which other members may not. Its largest rise ends at a product far above its lowest. In such a lowest product the bridging O usually keeps an H, and the graft can gain a further bond to the surface, which the value includes.", "r²SCAN+rVV10": -1.0, "HSE06-D3(BJ)": -1.04, "rev-vdW-DF2": -0.86, "RPBE": -0.54, "ωB97M-V": -1.05}, {"member": "NMe₂", "note": "Its own record lists a doubt. It counts from a metastable form of the surface, which other members may not. Its largest rise ends at a product far above its lowest. In such a lowest product the bridging O usually keeps an H, and the graft can gain a further bond to the surface, which the value includes.", "r²SCAN+rVV10": -2.17, "HSE06-D3(BJ)": -2.2, "rev-vdW-DF2": -1.98, "RPBE": -1.3, "ωB97M-V": -2.22}], "agreement": {"margin": 0.03, "all methods but RPBE": {"on_each_member's_sign": {"agree": 2, "disagree": 0}, "on_each_pair's_order": {"agree": 1, "disagree": 0}}, "all methods": {"on_each_member's_sign": {"agree": 2, "disagree": 0}, "on_each_pair's_order": {"agree": 1, "disagree": 0}}, "HSE06-D3(BJ) against r²SCAN+rVV10": {"on_each_member's_sign": {"agree": 2, "disagree": 0}, "on_each_pair's_order": {"agree": 1, "disagree": 0}, "mean_difference": -0.035, "mean_absolute_difference_as_percent_of_the_mean_size": 2.2, "mean_absolute_difference_in_changes_between_members_as_percent_of_their_mean_size": 0.9}, "rev-vdW-DF2 against r²SCAN+rVV10": {"on_each_member's_sign": {"agree": 2, "disagree": 0}, "on_each_pair's_order": {"agree": 1, "disagree": 0}, "mean_difference": 0.165, "mean_absolute_difference_as_percent_of_the_mean_size": 10.4, "mean_absolute_difference_in_changes_between_members_as_percent_of_their_mean_size": 4.3}, "ωB97M-V against r²SCAN+rVV10": {"on_each_member's_sign": {"agree": 2, "disagree": 0}, "on_each_pair's_order": {"agree": 1, "disagree": 0}, "mean_difference": -0.05, "mean_absolute_difference_as_percent_of_the_mean_size": 3.2, "mean_absolute_difference_in_changes_between_members_as_percent_of_their_mean_size": 0.0}, "RPBE against r²SCAN+rVV10": {"on_each_member's_sign": {"agree": 2, "disagree": 0}, "on_each_pair's_order": {"agree": 1, "disagree": 0}, "mean_difference": 0.665, "mean_absolute_difference_as_percent_of_the_mean_size": 42.0, "mean_absolute_difference_in_changes_between_members_as_percent_of_their_mean_size": 35.0}}}]}